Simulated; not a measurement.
{"formula": "LaCuFeO4(O2)", "space_group": "P1", "property": "dielectric response", "method": {"name": "r²SCAN+U (U = 2.5 eV on Fe) finite displacements for the vibrations and the Born charges, by forces and Berry phases, and HSE06 perturbation theory for the electronic permittivity, at 0 K, in its magnetic order", "program": "dft", "known_error": "In our tests of this method on magnetic insulators in which HSE06 gave a value, most of them with a U, the electronic permittivity was typically 5% from the measured one (12 crystals, whose mean errors reached 10%), and the static one typically 7% (15, many measured at room temperature, whose mean errors reached 21%)."}, "notes": ["Perturbation theory here doesn't take r²SCAN with spin, so the electronic permittivity is HSE06's, on the same structure.", "The indices and the reflectance, at normal incidence, hold well below the gap and above the vibrations, and the polarisability is by Clausius and Mossotti's relation. A single permittivity is a mean over directions, and the single index and the reflectance follow from the mean electronic permittivity. The principal indices are listed lowest first, and the birefringence is their spread.", "Tensors have x along a and y in the plane of a and b, and a Born tensor is that of the atom at its site's listed position, with a row for each direction of the field. An element's sites are numbered in the structure's order.", "The listed frequencies are harmonic, at Γ and transverse, with each degenerate set given once. Stability away from Γ wasn't calculated.", "The static permittivity is for a cell that keeps its shape, so it leaves out any part from a piezoelectric strain.", "The remaining notes are on the crystal's structure and ground state.", "r²SCAN binds monovalent Cu in oxides too weakly against divalent Cu and the metal, by about 0.1 eV for each Cu atom in our test against measurement. So it makes Cu₂O unstable against CuO and Cu, though the real one is stable.", "In our tests on oxides, the gap in r²SCAN with a U missed measured ones by 0.5 eV on average, and was about as often too wide as too narrow.", "r²SCAN+U can choose the wrong magnetic order, or give one to a crystal that really has none."], "caution": "Some of these results are doubtful; see the notes after them.", "values": {"static_permittivity": 11.4, "electronic_permittivity": 4.67, "ionic_permittivity": 6.68, "refractive_index": 2.16, "principal_refractive_indices": [1.981, 2.219, 2.272], "birefringence": 0.291, "reflectance_below_the_gap": 0.135, "electronic_polarisability_Å3_per_formula_unit": 16.4, "static_permittivity_tensor": [[12.8, -0.82, -0.3], [-0.82, 9.64, -1.65], [-0.3, -1.65, 11.6]], "electronic_permittivity_tensor": [[4.31, -0.47, -0.29], [-0.47, 4.9, -0.15], [-0.29, -0.15, 4.8]], "born_charges_e": [{"site": "La", "mean": 4.41, "tensor": [[4.55, 0.01, -0.7], [-0.13, 3.27, -0.21], [0.08, 0.1, 5.39]]}, {"site": "Cu", "mean": 1.41, "tensor": [[1.36, -0.3, -0.3], [-0.72, 1.67, 0.4], [-0.39, -0.08, 1.21]]}, {"site": "Fe", "mean": 3.28, "tensor": [[3.45, -0.34, 0.65], [-0.13, 3.57, -0.53], [0.08, 0.16, 2.81]]}, {"site": "O1", "mean": -0.92, "tensor": [[-0.46, -0.03, -0.06], [0.36, -0.57, 0.87], [-0.75, -0.41, -1.72]]}, {"site": "O2", "mean": -1.76, "tensor": [[-2.31, -0.09, -0.22], [-0.31, -1.36, 0.55], [0.05, 0.42, -1.61]]}, {"site": "O3", "mean": 0.05, "tensor": [[-0.06, -0.23, 0.1], [-0.41, -0.63, -0.41], [0.53, 0.8, 0.83]]}, {"site": "O4", "mean": -2.69, "tensor": [[-3.55, 0.08, 0.04], [-0.02, -1.68, -0.32], [-0.03, -0.9, -2.84]]}, {"site": "O5", "mean": -1.86, "tensor": [[-1.94, 0.57, 0.39], [1.0, -1.32, -0.47], [0.3, -0.02, -2.31]]}, {"site": "O6", "mean": -1.92, "tensor": [[-1.05, 0.32, 0.12], [0.35, -2.95, 0.11], [0.13, -0.06, -1.76]]}], "infrared_active_frequencies_cm-1": [98, 113, 116, 146, 163, 177, 193, 199, 219, 234, 260, 285, 310, 349, 378, 469, 476, 492, 515, 557, 591, 597, 659, 1180], "permittivity_that_each_adds": [0.56, 0.39, 0.33, 0.12, 0.34, 0.62, 0.85, 0.07, 0.35, 0.08, 0.38, 0.11, 0.22, 0.42, 0.56, 0.09, 0.2, 0.13, 0.03, 0.43, 0.11, 0.11, 0.14, 0.03], "other_optical_frequencies_cm-1": [], "highest_polar_longitudinal_frequency_cm-1": 1192}, "structure": {"cell": {"a": 4.101, "b": 5.106, "c": 6.505, "alpha": 77.55, "beta": 76.06, "gamma": 72.42}, "sites": [["La", "1a", 0, 0, 0], ["Cu", "1a", 0.253, 0.1519, 0.4839], ["Fe", "1a", 0.7634, 0.7306, 0.6416], ["O", "1a", 0.2009, 0.428, 0.1009], ["O", "1a", 0.2183, 0.817, 0.6407], ["O", "1a", 0.2542, 0.4716, 0.2793], ["O", "1a", 0.5972, 0.8385, 0.9168], ["O", "1a", 0.6989, 0.9769, 0.3704], ["O", "1a", 0.9053, 0.3426, 0.6747]], "relaxed_in": "r²SCAN+U (U = 2.5 eV on Fe)", "starting_structure": "a calculated one from the Alexandria database"}, "ground_state": {"method": "r²SCAN+U", "program": "dft", "energy_above_hull_meV_per_atom": 159, "magnetic_order": "antiferromagnetic"}, "notes_on_the_results": {"notes": ["Of the 6.68 that the ions add to the mean permittivity, 0.85 comes from the vibration at 193 cm⁻¹ (kinetic energy 52% O, 27% Fe and 13% La), 0.62 from that at 177 cm⁻¹ (52% O, 22% Fe and 18% La) and 0.56 from that at 378 cm⁻¹ (91% O). The lowest vibration that adds 0.1 or more is at 98 cm⁻¹ (40% O, 37% La and 18% Cu), and adds 0.56. The polar vibrations' mean frequency, weighted by what each adds and taken over inverse squares, is 180 cm⁻¹.", "The lowest optical vibration's kinetic energy is 40% O, 37% La and 18% Cu, and the highest one's 100% O.", "Where the gap without exact exchange is narrow or closed, as it is here, HSE06's electronic permittivity can be far off.", "For comparison, the crystal was relaxed again and calculated wholly in PBEsol, with a U of 3.5 eV on Fe. Its volume there is 1.3% smaller. Its gap on the k-mesh is then 0.46 eV. That gives a mean electronic permittivity of 8.52 and a static one of 15.3, with the lowest vibration at 96 cm⁻¹. That relaxation, and any run in PBEsol with phonons or Berry phases, count in this record's times, but not in its values."]}, "run_times": {"this_property": ["r²SCAN+U finite-difference Γ-point phonons with their ground state (18 atoms, 96 k-points, spin-polarised): 11 min on 16 vCPUs (AMD EPYC).", "r²SCAN+U single point with Berry-phase polarisation, 55 runs (18 atoms, 240 k-points, spin-polarised): 34 s to 1.8 min each on 16 vCPUs, summing to 45 min.", "HSE06 single point (18 atoms, 36 k-points, spin-polarised): 48 s on 16 vCPUs (AMD EPYC).", "HSE06 DFPT permittivity and Born charges with their ground state (18 atoms, 36 k-points, further k-points of its own for the field's response, spin-polarised): 5.4 min on 32 vCPUs (AMD EPYC).", "PBEsol+U single point, 3 runs (18 atoms, spin-polarised): from 13 s (24 k-points, light settings) to 24 s (45 k-points) on 4 vCPUs, summing to 52 s.", "PBEsol+U single point, 2 runs (18 atoms, spin-polarised): 23 s (168 k-points) and 28 s (192 k-points) on 16 vCPUs (AMD EPYC).", "PBEsol+U relaxation (18 atoms, 72 k-points, spin-polarised, 8 steps): 44 s on 16 vCPUs (AMD EPYC).", "PBEsol+U search for the lowest filling of the orbitals (18 atoms, 12 k-points, spin-polarised, light settings): 15 s on 4 vCPUs (Intel Xeon).", "PBEsol+U single point with band energies, 2 runs (18 atoms, 168 k-points, spin-polarised): 28 s (bands at 47 k-points) and 51 s (bands at 300 k-points) on 16 vCPUs (AMD EPYC).", "PBEsol+U DFPT Γ-point phonons, permittivity and Born charges with their ground state (18 atoms, 168 k-points, further k-points of its own for the field's response, spin-polarised): 9.3 min on 16 vCPUs (AMD EPYC).", "Together these used 22 vCPU-hours."]}}